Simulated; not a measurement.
{"material": "perovskite SrTiO₃ with 2 Bi for Sr and 2 Sc for Ti in 8 formula units, with its cations in a quasi-random order, stress-free", "wanted": "its permittivity, soft modes and gap, as a capacitor's dielectric", "series": ["perovskite SrTiO₃ with 2 M for Sr and 2 Sc for Ti in 8 formula units, with its cations in a quasi-random order, stress-free: M changes", "perovskite SrTiO₃ with n times 1 Bi for Sr and 1 Sc for Ti, with its cations in a quasi-random order, stress-free: the share changes", "perovskite ATiO₃ with 2 Bi for A and 2 Sc for Ti in 8 formula units, with its cations in a quasi-random order, stress-free: A changes"], "method": "Plane-wave PAW DFT in VASP 6.6.1 (a patched build, r10 and r13), at 0 K and without spin, in a neutral periodic cell, Sr₆Bi₂Ti₆Sc₂O₂₄. It has a cutoff of 600 eV, mostly the GW potentials, a correction for Pulay stress, and 8 k-points, moved a quarter of a step off Γ. Its cations' order is the one in that cell whose pair correlations are nearest to a random alloy's. The learned potential PET-MAD searched for distortions from 34 shaken starts, and PBEsol relaxed its lowest 2 minima and went on from the lowest. As the cell repeats, its added Bi and Sc atoms form endless rows of sites under 4 Å apart. Each functional relaxed the atoms and the lattice itself, and went on downhill wherever a vibration at Γ was unstable, alone or with a strain, whose stiffness was taken from the learned potential. So only distortions with this cell's period were tried. Force constants are by central differences: along all 117 directions in PBEsol, and along the soft and polar ones (22 in r²SCAN+rVV10 and 19 in the LDA) in the others, with PBEsol's between the rest. Optical permittivities and Born charges are by perturbation theory, which VASP doesn't have for meta-GGAs. So each permittivity that is labelled r²SCAN+rVV10 has that functional's structure and forces, but PBEsol's optical part and Born charges on that structure. For fields of 1 MV/cm, the atoms are relaxed at fixed strain under the field's forces on their zero-field Born charges, with the symmetry that the field leaves. Gaps are on a finer mesh through Γ. A hybrid's is for the r²SCAN+rVV10 structure, as PBEsol's gap there plus the hybrid's change from it on a coarse mesh. The dielectric-dependent hybrid is PBE0 with its share of exact exchange set to 1 over PBEsol's mean optical permittivity there.", "definitions": "Permittivities are relative and at fixed strain, for one domain with classical ions at 0 K, and have no part from moving walls, hopping defects or carriers. a, b and c are the conventional axes of the ideal perovskite structure, as this cell deforms them. Where it shears them, values along a, b and c are along the three perpendicular directions that lie nearest to them. A mean is a third of the trace. A numerical range is for every force constant being 0.1 eV/Å² stiffer or softer, and a permittivity is given as over a value where a direction that carries a dipole is too flat to resolve. The permittivity between two fields is the change in electric displacement over the change in field, each applied to the relaxed cell. An axis's soft mode is the lowest transverse vibration that gives at least a tenth of the ions' permittivity along it, or else the one that gives most. Where several give about a tenth, a slight change in the forces can change which that is. A negative frequency is an imaginary one. A polar distortion is one that allows a polarisation which the ions on their ideal sites wouldn't, and may be only a dopant's off-centring. Shifts are from the nearest ideal sites, less the anions' mean shift. Their polarisation has no part from the electrons, and includes that of the atoms that move around a dopant or vacancy, which isn't ferroelectricity. Space groups hold within 0.012 Å, and coordinations are Hoppe's effective ones. A cell's framework is the bonds of the cations on Ti's sites, up to 1.3 times each one's mean length. The cell counts as its phase while it keeps most of the ideal framework's bonds, gains few others, and keeps roughly its shape, so it may be tilted, distorted, or rebuilt around a dopant.", "known_errors": ["Against measurements, where the first method is judged by marks that were set beforehand. In these checks alone, a cell with any polar distortion counts as having a 1/ε of 0, since none of the measured crystals is ferroelectric.", "1/ε of titanates and KTaO₃ at room temperature, in r²SCAN+rVV10, PBEsol and the LDA: 5 values are off by a mean 46%, 61% and 32%, or with signs −43%, −61% and −12% (mark 20%). That misses. Scored again afterwards, with each polar cell's own permittivity: 5 values are off by a mean 36%, 42% and 32%, or with signs −33%, −41% and −12%.", "1/ε of rutile, titanates and BaZrO₃ under 50 K, in r²SCAN+rVV10, PBEsol and the LDA: 6 values are off by a mean 32%, 49% and 31%, or with signs −27%, −49% and −2.7% (mark 20%). That misses.", "1/ε between undoped oxides or their axes, in r²SCAN+rVV10, PBEsol and the LDA: 20 changes are off by 23%, 24% and 26% of their mean size (mark 50%); the sign is right in 20, 20 and 20 of 20 (mark 80%). That passes. Scored again afterwards, with each polar cell's own permittivity: 20 changes are off by 24%, 26% and 26% of their mean size; the sign is right in 20, 19 and 20 of 20.", "1/ε with doping or alloying, in rutile, perovskites and MgO, where Al in rutile has only a sign, in r²SCAN+rVV10, PBEsol and the LDA: 7 changes are off by 132%, 122% and 136% of their mean size (mark 50%); the sign is right in 8, 5 and 7 of 10 (mark 80%). That misses. Scored again afterwards, with each polar cell's own permittivity: 7 changes are off by 62%, 72% and 63% of their mean size; the sign is right in 8, 6 and 7 of 10.", "Whether a crystal, alloy or strained film is ferroelectric when cold, in r²SCAN+rVV10, PBEsol and the LDA: it's right in 17, 15 and 17 of 19 (mark 80%). That passes.", "SrTiO₃'s permittivity between ±1 MV/cm at room temperature, from a fit that is probably extrapolated, and which of two directions in rutile a field lowers more, in r²SCAN+rVV10, PBEsol and the LDA: 1 value is off by 39%, 54% and 17%, or with signs 39%, 54% and 17% (mark 30%); the sign is right in 1, 1 and 1 of 1 (mark 100%). That misses.", "Undoped oxides' soft modes at room temperature, in r²SCAN+rVV10, PBEsol and the LDA: 11 values are off by a mean 17%, 27% and 15%, or with signs −14%, −27% and −9% (mark 15%). That misses.", "Undoped oxides' lattice constants at room temperature, in r²SCAN+rVV10, PBEsol and the LDA: 12 values are off by a mean 0.2%, 0.3% and 1.2%, or with signs −0.2%, −0.3% and −1.2% (mark 0.5%). That passes.", "Undoped oxides' optical permittivity, which for the first method is PBEsol's on its structure, in r²SCAN+rVV10, PBEsol and the LDA: 7 values are off by a mean 15%, 16% and 15%, or with signs 15%, 16% and 15% (mark 10%). That misses.", "Undoped oxides' gaps, mostly optical ones, in HSE06, the dielectric-dependent hybrid, r²SCAN+rVV10, PBEsol and the LDA: 18 values are off by a mean 8%, 6%, 29%, 42% and 40%, or with signs −2.6%, 3.0%, −29%, −42% and −40% (mark 10%); 11 changes are off by 38%, 20%, 38%, 48% and 43% of their mean size (mark 50%); the sign is right in 10, 11, 10, 9 and 10 of 11 (mark 80%). That passes.", "Undoped SrTiO₃ is slightly ferroelectric here in r²SCAN+rVV10 and PBEsol, but not in the LDA, so a change that undoes this can raise its permittivity. The real crystal isn't polar even when cold, because of its ions' quantum motion, which is left out here.", "A ferroelectric cell's permittivity is that of one frozen domain. So a dopant or strain that makes it more polar can lower it here, and yet raise it at room temperature, by bringing the Curie point nearer. No such permittivity has a check against measurements.", "A finer k-mesh moved a soft mode's force constant by up to 0.1 eV/Å² in rutile, anatase and SrTiO₃, which is about 3% of a permittivity of 100, and 30% of one of 1,000. Equivalent axes can differ by as much. Four cases were repeated whole on finer meshes, which moved their gaps by under 1%.", "In the first 63 repeats in Quantum ESPRESSO, with other potentials, PBEsol's 1/ε differed by a median 3%. Soft crystals differed more: KTaO₃'s permittivity was about 330 here and 2,500 there, and BaO's 109 and 75.", "A doped cell is one arrangement, and not an average over them. So the arrangement, and the cell's shape, can decide the sign of a change, and of a trend with the share.", "The learned potential slightly favours polar forms. Of the first 135 cells that were searched again from another seed, two ended lower, by 1 and 4 meV per formula unit. "], "doubts": ["Some of these results are doubtful; see the notes after them."], "static_permittivity_along_a_b_c": {"r²SCAN+rVV10": [105, 39.7, 39.7], "PBEsol": [83.3, 43.2, 43.2], "LDA": [98.0, 43.5, 43.5]}, "mean_static_permittivity": {"r²SCAN+rVV10": 61.6, "PBEsol": 56.6, "LDA": 61.7}, "principal_static_permittivities": {"r²SCAN+rVV10": [31.4, 48.0, 105], "PBEsol": [34.1, 52.1, 83.5], "LDA": [35.2, 51.7, 98.0]}, "optical_permittivity_along_a_b_c": {"PBEsol on the r²SCAN+rVV10 structure": [5.91, 5.73, 5.73], "PBEsol": [5.87, 5.75, 5.75], "LDA": [6.0, 5.86, 5.86]}, "along a (the most polarisable axis in PBEsol)": {"static_permittivity's_numerical_range": {"r²SCAN+rVV10": [92.3, 137], "PBEsol": [77.2, 92.4], "LDA": [89.9, 111]}, "permittivity_between_fields_of_±1_MV_per_cm": {"r²SCAN+rVV10": 226, "PBEsol": 299, "LDA": 260}, "polarisation_gained_in_each_field_uC_per_cm2": {"r²SCAN+rVV10": [32.61, 7.25], "PBEsol": [46.54, 6.26], "LDA": [38.98, 6.84]}, "energy_stored_in_each_field_J_per_cm3": {"r²SCAN+rVV10": [3.62, 3.35], "PBEsol": [3.97, 2.98], "LDA": [2.61, 3.18]}}, "soft_mode_along_a_b_c_per_cm": {"r²SCAN+rVV10": [38, 279, 279], "PBEsol": [41, 287, 287], "LDA": [44, 272, 272]}, "its_share_of_the_ions'_permittivity": {"r²SCAN+rVV10": [0.26, 0.12, 0.12], "PBEsol": [0.21, 0.08, 0.08], "LDA": [0.22, 0.1, 0.1]}, "the_cell's_lowest_and_highest_optical_vibration_per_cm": {"PBEsol": [41, 791]}, "gap_eV": {"r²SCAN+rVV10": 2.78, "PBEsol": 2.44, "LDA": 2.3, "HSE06": 3.92, "dielectric-dependent hybrid": 3.97}, "dielectric-dependent_hybrid's_share_of_exact_exchange": 0.173, "space_group": {"r²SCAN+rVV10": "Cc, with a polar distortion", "PBEsol": "Cc, with a polar distortion", "LDA": "Cc, with a polar distortion"}, "a_b_c_A": {"r²SCAN+rVV10": [3.904, 3.967, 3.967], "PBEsol": [3.91, 3.955, 3.955], "LDA": [3.866, 3.917, 3.917]}, "angles_deg": {"r²SCAN+rVV10": [90.3, 89.9, 90.1], "PBEsol": [90.3, 89.9, 90.1], "LDA": [90.2, 90.0, 90.0]}, "volume_per_formula_unit_A3": {"r²SCAN+rVV10": 61.43, "PBEsol": 61.17, "LDA": 59.31}, "mean_polar_shift_of_Ti_along_a_b_c_A": {"r²SCAN+rVV10": [-0.067, 0.094, -0.094], "PBEsol": [-0.093, 0.097, -0.097], "LDA": [-0.068, 0.087, -0.087]}, "polarisation_of_the_ions'_shifts_by_formal_charges_uC_per_cm2": {"r²SCAN+rVV10": 29.0, "PBEsol": 31.7, "LDA": 29.0}, "mean_angle_at_the_anions_that_join_octahedra_deg": {"r²SCAN+rVV10": 162.7, "PBEsol": 161.5, "LDA": 161.8}, "what_explains_them_in_r²SCAN+rVV10": {"by_element": {"Bi": {"mean_bond_A": 2.305, "shortest_bond_A": 2.222, "coordination": 4.2, "largest_shift_A": 0.44, "mean_PBEsol_born_charge_along_a_b_c_e": [4.63, 4.17, 4.17]}, "Sr": {"mean_bond_A": 2.683, "shortest_bond_A": 2.486, "coordination": 9.6, "largest_shift_A": 0.23, "mean_PBEsol_born_charge_along_a_b_c_e": [2.48, 2.67, 2.67]}, "Ti": {"mean_bond_A": 1.944, "shortest_bond_A": 1.841, "coordination": 5.5, "largest_shift_A": 0.22, "mean_PBEsol_born_charge_along_a_b_c_e": [6.53, 6.0, 6.0]}, "Sc": {"mean_bond_A": 2.068, "shortest_bond_A": 2.021, "coordination": 5.8, "largest_shift_A": 0.15, "mean_PBEsol_born_charge_along_a_b_c_e": [3.91, 4.6, 4.6]}, "O": {"largest_shift_A": 0.55, "mean_PBEsol_born_charge_along_a_b_c_e": [-2.96, -2.9, -2.9]}}, "framework's_bonds": {"ideal": 48, "lost": 0, "new": 0}, "valence_edge": {"over_the_mean_potential_at_the_oxygen_cores_eV": 122.1, "elements'_shares": {"O": 0.93}}, "conduction_edge": {"over_the_mean_potential_at_the_oxygen_cores_eV": 124.89, "elements'_shares": {"Ti": 0.9, "O": 0.07}}}, "changes": {"from": "perovskite SrTiO₃, stress-free", "1000 over the mean static permittivity": {"r²SCAN+rVV10": 14.7, "PBEsol": 14.6, "LDA": 14.7, "methods_agree_on_the_sign": "yes"}, "the permittivity between fields of ±1 MV/cm along the most polarisable axis": {"r²SCAN+rVV10": -13.0, "PBEsol": 32.0, "LDA": 65.0, "methods_agree_on_the_sign": "no"}, "the gap, in eV": {"r²SCAN+rVV10": 0.4, "PBEsol": 0.32, "LDA": 0.32, "HSE06": 0.43, "dielectric-dependent hybrid": 0.55, "methods_agree_on_the_sign": "yes"}}, "r²SCAN+rVV10_structure": {"cell_A": [[7.809, -0.004, 0.004], [-0.004, 7.933, -0.019], [0.004, -0.019, 7.933]], "fractional_positions": {"Bi": "0.9926 0.0344 0.9704; 0.4926 0.0296 0.9656", "Sr": "0.9957 0.9885 0.4822; 0.9988 0.5160 0.0060; 0.9978 0.5151 0.4881; 0.4988 0.9940 0.4840; 0.4957 0.5178 0.0115; 0.4978 0.5119 0.4849", "Ti": "0.2411 0.2583 0.2571; 0.2479 0.7640 0.2376; 0.2433 0.7464 0.7410; 0.7433 0.2590 0.2536; 0.7479 0.7624 0.2360; 0.7411 0.7429 0.7417", "Sc": "0.2505 0.2560 0.7430; 0.7505 0.2570 0.7440", "O": "0.2045 0.2249 0.0105; 0.0036 0.2548 0.2947; 0.2456 0.9944 0.2655; 0.2950 0.2541 0.4920; 0.0012 0.1794 0.7316; 0.3063 0.9887 0.7570; 0.2582 0.7487 0.0054; 0.0010 0.7355 0.2538; 0.2562 0.4938 0.2441; 0.2448 0.7451 0.5055; 0.0042 0.7940 0.7580; 0.2118 0.5080 0.7564; 0.8063 0.2430 0.0113; 0.5042 0.2420 0.2060; 0.7582 0.9946 0.2513; 0.7118 0.2436 0.4920; 0.5012 0.2684 0.8206; 0.7045 0.9895 0.7751; 0.7456 0.7345 0.0056; 0.5010 0.7462 0.2645; 0.7448 0.4945 0.2549; 0.7562 0.7559 0.5062; 0.5036 0.7053 0.7452; 0.7950 0.5080 0.7459"}}, "notes_on_the_results": {"doubts": ["In r²SCAN+rVV10, PBEsol and the LDA a field of 1 MV/cm seems to switch the cell to another polarisation or form, which may even lie slightly lower, so the permittivity between the fields includes that jump, and may not be reversible.", "In r²SCAN+rVV10, PBEsol and the LDA the cell is polar, so its permittivity may be a frozen ferroelectric's, and far from that at room temperature."]}, "run_times": ["a search with the learned potential PET-MAD, 3 runs (20 to 40 atoms): 102 to 341 s each on 16 vCPUs (AMD EPYC).", "PBEsol relaxation in VASP, 3 runs (40 atoms): 386 to 661 s each on 32 vCPUs (AMD EPYC, Intel Xeon).", "PBEsol forces on displaced atoms in VASP, 7 runs (40 atoms): 1,039 to 2,748 s each on 32 vCPUs (AMD EPYC, Intel Xeon).", "r²SCAN+rVV10 relaxation in VASP, 2 runs (40 atoms): 1,332 to 1,724 s each on 32 vCPUs (AMD EPYC).", "PBEsol permittivity and Born charges by perturbation theory in VASP, 2 runs (40 atoms): 2,465 to 2,614 s each on 32 vCPUs (AMD EPYC).", "r²SCAN+rVV10 forces on displaced atoms in VASP, 7 runs (40 atoms): 798 to 1,390 s each on 32 vCPUs (AMD EPYC, Intel Xeon).", "LDA relaxation in VASP (40 atoms): 332 s on 32 vCPUs (Intel Xeon).", "LDA forces on displaced atoms in VASP, 4 runs (40 atoms): 280 to 1,440 s each on 32 vCPUs (AMD EPYC).", "r²SCAN+rVV10 relaxation under constant forces in VASP, 6 runs (40 atoms): 872 to 1,925 s each on 32 vCPUs (AMD EPYC, Intel Xeon).", "r²SCAN+rVV10 levels on a fine mesh in VASP (40 atoms): 726 s on 32 vCPUs (Intel Xeon).", "PBEsol relaxation under constant forces in VASP, 4 runs (40 atoms): 391 to 1,341 s each on 32 vCPUs (AMD EPYC, Intel Xeon).", "PBEsol levels on a fine mesh in VASP, 2 runs (40 atoms): 832 to 908 s each on 32 vCPUs (AMD EPYC).", "LDA permittivity and Born charges by perturbation theory in VASP (40 atoms): 3,472 s on 32 vCPUs (AMD EPYC).", "LDA relaxation under constant forces in VASP, 3 runs (40 atoms): 383 to 1,306 s each on 32 vCPUs (AMD EPYC).", "LDA levels on a fine mesh in VASP (40 atoms): 794 s on 32 vCPUs (AMD EPYC).", "HSE06 single point in VASP, 3 runs (20 to 40 atoms): 371 to 1,370 s each on 32 vCPUs (AMD EPYC).", "dielectric-dependent hybrid single point in VASP (40 atoms): 1,099 s on 32 vCPUs (Intel Xeon).", "PBEsol relaxation in VASP, 7 runs (20 atoms): 125 to 335 s each on 16 vCPUs (AMD EPYC, Intel Xeon).", "PBEsol forces on displaced atoms in VASP, 6 runs (20 atoms): 828 to 1,398 s each on 16 vCPUs (AMD EPYC, Intel Xeon).", "r²SCAN+rVV10 relaxation in VASP, 5 runs (20 atoms): 293 to 1,327 s each on 16 vCPUs (AMD EPYC, Intel Xeon).", "PBEsol permittivity and Born charges by perturbation theory in VASP, 3 runs (20 atoms): 1,178 to 1,308 s each on 16 vCPUs (AMD EPYC).", "r²SCAN+rVV10 forces on displaced atoms in VASP, 5 runs (20 atoms): 593 to 1,034 s each on 16 vCPUs (AMD EPYC, Intel Xeon).", "LDA relaxation in VASP, 5 runs (20 atoms): 139 to 856 s each on 16 vCPUs (AMD EPYC, Intel Xeon).", "LDA forces on displaced atoms in VASP, 5 runs (20 atoms): 135 to 638 s each on 16 vCPUs (AMD EPYC).", "PBEsol levels on a fine mesh in VASP, 2 runs (20 atoms): 176 to 255 s each on 16 vCPUs (AMD EPYC)."]}